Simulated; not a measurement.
{"formula": "La3Au2Zn2Ge4", "space_group": "Immm", "property": "orbital make-up of the electronic states", "method": {"name": "r²SCAN, with Löwdin's projections of the states", "program": "our DFT code", "known_error": "In our tests on 61 crystals, our DFT code and VASP agreed within 0.05 eV on a centre and 1 point on a share nine times in ten, but another choice of orbitals often changes a share by 10 to 60% of itself, and typically moves a centre by 0.1 eV, or by 0.3 for an early metal's d and 0.7 for a metal's p."}, "notes": ["Our DFT code projects the states on free atoms' orbitals, made orthogonal by Löwdin's method, and our own script averages over energy, so counts and shares are approximate.", "A shell's centre is the mean energy of the middle 80% of its filled states, over all its element's atoms, and its marks are the means around their 10% and 90% points. Its count includes its share of the bonds, so a formally empty shell has one too.", "In our tests against measurement (in arXiv:1505.05245 and arXiv:2007.11150), r²SCAN put the d states of Zn and Cd 1.6 to 3.2 eV too high.", "Energies are from the Fermi level, and states are counted down to −12 eV, or −17 for La 5d, Zn 3d, Ge 4s and Ge 4p. A shell may have gaps between its marks, so its centre is a mean and needn't be a level. Weight in a distant band can pull a mark far out, and the centre too.", "Densities of states are of both spins, and are converged to about 5%, except beside narrow peaks and in dips. Those at the Fermi level are averaged over about 0.1 eV, so beside a steep edge they take in its tail.", "The rest of the states lies in shells that aren't named, such as most elements' outer s, or in no orbital, as between the atoms. Most metals' empty p shells aren't projected on, so their neighbours' counts and shares take in part of that weight.", "The d shell of La is wide enough to take in part of the neighbours' states, so its weight in the filled states and at the Fermi level can be too high.", "The f shell of La is empty in the free atom, so its count is mixed in from other states, and its weight in the filled states and at the Fermi level depends much on the projection.", "These states are calculated without spin–orbit coupling, which would split Au 5d."], "values": {"filled_shells": {"La 5d": {"electrons_per_atom": 2.2, "centre_eV": -2.73, "lower_mark_eV": -7.9, "upper_mark_eV": -0.4}, "La 4f": {"electrons_per_atom": 0.2, "centre_eV": -2.03, "lower_mark_eV": -5.9, "upper_mark_eV": -0.3}, "Au 5d": {"electrons_per_atom": 9.5, "centre_eV": -5.49, "lower_mark_eV": -6.5, "upper_mark_eV": -4.2}, "Zn 3d": {"electrons_per_atom": 9.9, "centre_eV": -7.94, "lower_mark_eV": -8.2, "upper_mark_eV": -7.7}, "Ge 4s": {"electrons_per_atom": 1.4, "centre_eV": -9.06, "lower_mark_eV": -10.6, "upper_mark_eV": -3.8}, "Ge 4p": {"electrons_per_atom": 3.3, "centre_eV": -3.09, "lower_mark_eV": -6.5, "upper_mark_eV": -1.0}}, "states_at_the_fermi_level_per_eV_per_atom": 0.41, "mean_states_per_eV_per_atom_in_ranges_from_the_fermi_level": {"−1.5 to 0 eV": 0.41, "−0.3 to 0 eV": 0.3, "0 to 0.3 eV": 0.53, "0 to 1.5 eV": 0.55}, "shares_at_the_fermi_level_percent": {"La 5d": 55, "Ge 4p": 18, "La 4f": 5, "Au 5d": 4, "Ge 4s": 1, "Zn 3d": 1, "the rest": 16}, "states_at_the_fermi_level_per_eV_per_atom_of_its_element": {"La 5d": 0.83, "La 4f": 0.078, "Au 5d": 0.085, "Zn 3d": 0.012, "Ge 4s": 0.009, "Ge 4p": 0.2}}, "structure": {"cell": {"a": 4.284, "b": 4.401, "c": 25.734}, "sites": [["La", "2a", 0, 0, 0], ["La", "4j", 0.5, 0, 0.3528], ["Au", "4j", 0.5, 0, 0.0961], ["Zn", "4i", 0, 0, 0.2504], ["Ge", "4i", 0, 0, 0.4514], ["Ge", "4j", 0.5, 0, 0.1949]], "relaxed_in": "r²SCAN", "starting_structure": "a calculated one from the Open Quantum Materials Database"}, "ground_state": {"method": "r²SCAN", "program": "our DFT code", "energy_above_hull_meV_per_atom": 0, "magnetic_order": "none"}, "notes_on_the_results": {"notes": ["Within 1.5 eV of the Fermi level the density of states, per eV and atom and averaged over about 0.1 eV, is highest (1.06) at the upper end of that range. Within 1.5 eV of the Fermi level it is lowest (0.22) at +0.70 eV."]}, "run_times": {"this_property": ["Our DFT code, r²SCAN single point with density of states (11 atoms, 9×9×9 k-mesh, 16×16×16 k-mesh for the density of states): 86 s on 16 vCPUs (AMD EPYC)."]}}